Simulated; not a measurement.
{"formula": "Sc4C2Bi", "space_group": "R-3m", "property": "orbital make-up of the electronic states", "method": {"name": "r²SCAN, with Löwdin's projections of the states", "program": "our DFT code", "known_error": "In our tests on 61 crystals, our DFT code and VASP agreed within 0.05 eV on a centre and 1 point on a share nine times in ten, but another choice of orbitals often changes a share by 10 to 60% of itself, and typically moves a centre by 0.1 eV, or by 0.3 for an early metal's d and 0.7 for a metal's p."}, "notes": ["Our DFT code projects the states on free atoms' orbitals, made orthogonal by Löwdin's method, and our own script averages over energy, so counts and shares are approximate.", "A shell's centre is the mean energy of the middle 80% of its filled states, over all its element's atoms, and its marks are the means around their 10% and 90% points. Its count includes its share of the bonds, so a formally empty shell has one too.", "Energies are from the Fermi level, and states are counted down to −17 eV. A shell may have gaps between its marks, so its centre is a mean and needn't be a level. Weight in a distant band can pull a mark far out, and the centre too.", "Densities of states are of both spins, and are converged to about 5%, except beside narrow peaks and in dips. Those at the Fermi level are averaged over about 0.1 eV, so beside a steep edge they take in its tail.", "The rest of the states lies in shells that aren't named, such as most elements' outer s, or in no orbital, as between the atoms. Most metals' empty p shells aren't projected on, so their neighbours' counts and shares take in part of that weight.", "The d shell of Sc is wide enough to take in part of the neighbours' states, so its weight in the filled states and at the Fermi level can be too high.", "These states are calculated without spin–orbit coupling, which would split Bi 6p."], "caution": "The crystal's structure or ground state is in some doubt; see the notes after the results.", "values": {"filled_shells": {"Sc 3d": {"electrons_per_atom": 1.7, "centre_eV": null, "lower_mark_eV": null, "upper_mark_eV": -0.4}, "C 2p": {"electrons_per_atom": 3.5, "centre_eV": -2.4, "lower_mark_eV": -3.6, "upper_mark_eV": -1.7}, "Bi 6s": {"electrons_per_atom": 1.8, "centre_eV": -11.5, "lower_mark_eV": -13.2, "upper_mark_eV": -7.4}, "Bi 6p": {"electrons_per_atom": 3.6, "centre_eV": -3.29, "lower_mark_eV": null, "upper_mark_eV": -1.2}}, "states_at_the_fermi_level_per_eV_per_atom": 0.3, "mean_states_per_eV_per_atom_in_ranges_from_the_fermi_level": {"−1.5 to 0 eV": 0.3, "−0.3 to 0 eV": 0.25, "0 to 0.3 eV": 0.57, "0 to 1.5 eV": 0.68}, "shares_at_the_fermi_level_percent": {"Sc 3d": 79, "Bi 6p": 12, "C 2p": 2, "Bi 6s": 1, "the rest": 6}, "states_at_the_fermi_level_per_eV_per_atom_of_its_element": {"Sc 3d": 0.41, "C 2p": 0.02, "Bi 6s": 0.013, "Bi 6p": 0.26}}, "structure": {"cell": {"a": 3.4, "c": 38.888}, "sites": [["Sc", "6c", 0, 0, 0.1269], ["Sc", "6c", 0, 0, 0.2682], ["C", "6c", 0, 0, 0.428], ["Bi", "3a", 0, 0, 0]], "relaxed_in": "r²SCAN", "starting_structure": "a calculated one from the Alexandria database"}, "ground_state": {"method": "r²SCAN", "program": "our DFT code", "energy_above_hull_meV_per_atom": 61, "magnetic_order": "antiferromagnetic"}, "notes_on_the_results": {"notes": ["Part of Sc 3d lies far down, among the s bands, which pull its lower mark down to −7.0 eV, and can pull its centre too, which comes out at −2.21 eV, so neither is given as a value.", "Part of Bi 6p lies far down, among the s bands, which pull its lower mark down to −6.1 eV, so that isn't given as a value.", "Within 1.5 eV of the Fermi level the density of states, per eV and atom and averaged over about 0.1 eV, is highest (1.27) at +1.40 eV. Within 1.5 eV of the Fermi level it is lowest (0.11) at −1.45 eV.", "The remaining notes are on the crystal's structure and ground state.", "Only some starts reach its moments, and DFT often gives such a metal moments that the real one lacks, so this one's may not be real."]}, "run_times": {"this_property": ["Our DFT code, r²SCAN single point with density of states (7 atoms, 12×12×12 k-mesh, 22×22×22 k-mesh for the density of states, spin-polarised): 2.5 min on 16 vCPUs (AMD EPYC)."]}}